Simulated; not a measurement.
{"formula": "MgV4O10", "space_group": "P-1", "property": "altermagnetism and spin splitting", "method": {"name": "r²SCAN+U (U = 1 eV on V)", "program": "dft", "known_error": "Its classing of a given order agreed with a second analysis for all 137 antiferromagnets in our tests, so it is as sure as the calculated order and structure."}, "notes": ["The remaining notes are on the crystal's structure and ground state.", "r²SCAN+U can choose the wrong magnetic order, or give one to a crystal that really has none.", "A U can give moments to a compound with one d electron that really has none, as it does the metal SrVO₃, and VO₂, whose ions really pair."], "caution": "The crystal's structure or ground state is in some doubt; see the notes after the results.", "values": {"is_altermagnet": false, "largest_spin_moment_within_a_sphere_μB": 0.68}, "structure": {"cell": {"a": 5.635, "b": 5.803, "c": 6.577, "alpha": 91.97, "beta": 103.93, "gamma": 103.05}, "sites": [["Mg", "1a", 0, 0, 0], ["V", "2i", 0.1628, 0.5525, 0.2785], ["V", "2i", 0.3941, 0.658, 0.8359], ["O", "2i", 0.0067, 0.251, 0.7813], ["O", "2i", 0.0582, 0.7199, 0.8083], ["O", "2i", 0.295, 0.574, 0.5392], ["O", "2i", 0.3834, 0.1031, 0.1328], ["O", "2i", 0.3946, 0.5749, 0.1287]], "relaxed_in": "r²SCAN+U (U = 1 eV on V)", "starting_structure": "a calculated one from the Materials Project"}, "ground_state": {"method": "r²SCAN+U", "program": "dft", "energy_above_hull_meV_per_atom": 30, "magnetic_order": "antiferromagnetic"}, "notes_on_the_results": {"notes": ["In the calculated order, spins are parallel out to 5.22 Å, and opposed in all of the V2–V2 pairs at 5.38 Å and in all at 5.64 Å. An element's sites are numbered as they come in the structure. The real crystal's pattern can be another.", "It isn't an altermagnet, since a translation takes one spin's atoms to the other's, which makes the two spins' bands the same at every k-point. None of the orders that were searched is one.", "The remaining notes are on the crystal's structure and ground state.", "The crystal's relaxation moved far from the starting structure.", "The crystal's relaxation began in space group P1 with 15 atoms in the primitive cell, and ended within 0.03 Å of the higher symmetry of space group P-1.", "Another structure of this formula, one from the Materials Project in space group P-1 too but with its atoms arranged differently, lies 10 meV per atom below the crystal."]}}